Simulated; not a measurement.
{"material": "amorphous SiO₂/largely crystalline HfO₂ with an oxide layer of 50% Ba and 50% Pa", "family": "dipole layers between amorphous silica and largely crystalline hafnia", "design": {"dopant": "Ba", "codopant": "Pa", "share": 50}, "added_cations_1e14_per_cm2": {"Ba": 3.63, "Pa": 3.63}, "method": "Learned potentials made this structure. NEP89 quenched the two films, and PET-MAD relaxed them, and then, with every mass set to 25 u, melted the middle of the stack at 5000 K, held it at 3200 K for 4.5 ps, cooled it to 1400 K in 9 ps and then to 100 K, and relaxed it. r²SCAN at 500 eV (PAW, Γ point, dipole correction) then relaxed it for up to 12 steps, towards 0.12 eV/Å. Atoms tagged 0 stayed where the potentials put them, and those tagged 2 moved as one body. The undoped stacks' and crystalline oxides' values were calculated beforehand in the DFT code, with the same PAW files. A threshold shift is the vacuum step of a blank, which is the same stack with a layer of HfO₂, less this stack's.", "check_against_measurements": "This method missed its check: for six elements, differences between mean shifts were 0.32 V off, where 0.25 was allowed and predicting no change gives 0.44. That supports a large change's direction, and not its size. The other quantities are unchecked. No measured shift was compared for Ba. No measured shift was compared for Pa.", "limits": "There is no silicon channel, gate metal or fixed charge, and the layer was put at the interface by hand. The potentials have no explicit long-range electrostatics. PET-MAD's energies favour large dipoles more than r²SCAN's do, so it probably exaggerates differences between layers. The slab's free faces can set its gap. The melt's height is fixed by an assumed volume for each oxide, which the added thickness mostly repeats.", "note": "This is one small glass. Its step scatters from glass to glass by 0.6 to 1.2 V, depending on the layer, so only the mean of many is a prediction. A state's shares are as the DFT code divides it among the atoms, and another division would give other shares.", "zero_of_the_shifts": "The blank only adds HfO₂ to HfO₂, which should shift nothing, yet its vacuum step lies 0.26 ± 0.05 V from that of the stack with no layer, for an unknown cause. So the zero of these shifts is unsure by about that much, and those from the blank were mostly more negative than the measured ones.", "threshold_shift_of_all_cells_V": {"mean": -0.665, "standard_error": 0.073, "cells": 128, "mean_from_the_stack_with_no_layer": -0.401}, "r2SCAN": {"vacuum_step_hafnia_less_silica_eV": 0.448, "slab_gap_eV": 3.319, "highest_filled_state_shares": {"Si": 0.01, "O": 0.94, "Hf": 0.05, "Ba": 0.0, "Pa": 0.01}, "lowest_empty_state_shares": {"Si": 0.0, "O": 0.1, "Hf": 0.01, "Ba": 0.0, "Pa": 0.89}, "threshold_shift_V": -1.957, "largest_force_left_eV_per_angstrom": 0.11, "dopants": {"Ba": {"effective_coordination_number": 5.89, "oxygen_bond_angstrom": 2.729, "share_of_its_oxygens_on_Si": 0.67, "share_of_its_oxygens_on_Hf": 0.19}, "Pa": {"effective_coordination_number": 5.48, "oxygen_bond_angstrom": 2.188, "share_of_its_oxygens_on_Si": 0.26, "share_of_its_oxygens_on_Hf": 0.58}}, "Si_O_Si_bridges": 42, "oxygens_on_one_Si": 13, "O_O_bonds": 0}, "structure_from_the_learned_potentials": {"cell_angstrom": [10.5, 10.5, 30.0], "elements": "Si O O O O O O Si O Si O O Si O Si Si O O O O O O O Si O Si Si Si O Si O O Si O Si O O O Si Si O O O O O O Si Si O O O O O O Si Si O O O O O Si Si O O O O Si O Si O Si O Hf Hf O Hf Hf Hf O O Hf Hf O O Hf Hf O Hf O O O O O O O Hf O Hf Hf O O O Hf O O O O O O Hf O O Hf O O O Hf O O O Hf O O O Hf O Hf O O O O O O O Hf Hf O Hf Hf O O O O Ba O Ba Pa Pa Ba O O O O O O O Pa O O O O O Pa O Ba", "tags": "0001010101010001011001101010100111000001011010011110001100101100101111101222212122212212112121222111122122112211111112222221122111212121122121111111111111111111111111", "positions_angstrom": [[4.192, 7.309, 6.371], [10.113, 2.678, 7.047], [5.676, 0.878, 5.249], [5.419, 4.46, 11.722], [7.445, 2.252, 6.754], [7.937, 9.988, 13.564], [2.158, 2.069, 6.525], [6.36, 10.058, 13.892], [2.629, 6.923, 6.143], [9.165, 3.711, 13.619], [1.363, 6.406, 8.471], [2.876, 6.378, 10.752], [7.486, 5.762, 8.705], [6.693, 7.176, 8.592], [5.198, 10.013, 6.068], [8.609, 0.176, 9.943], [8.448, 8.192, 6.504], [7.554, 5.139, 10.204], [5.73, 1.022, 14.12], [10.499, 6.681, 6.104], [5.989, 3.708, 5.381], [3.753, 3.532, 10.01], [0.662, 7.872, 10.599], [3.377, 1.341, 7.321], [10.062, 8.686, 12.853], [1.363, 6.176, 6.844], [6.002, 5.526, 21.019], [5.959, 2.256, 6.131], [5.583, 9.475, 12.538], [1.162, 3.162, 7.207], [6.44, 9.789, 7.089], [8.609, 7.661, 14.86], [1.374, 6.495, 10.111], [9.951, 10.325, 10.751], [8.837, 1.728, 7.352], [5.156, 6.067, 6.011], [8.263, 9.516, 8.907], [6.666, 4.734, 7.751], [5.213, 7.354, 9.209], [9.113, 9.024, 14.125], [4.788, 8.552, 5.465], [1.615, 2.494, 11.122], [4.951, 5.892, 9.849], [4.737, 2.256, 7.231], [4.707, 0.813, 10.842], [1.644, 3.34, 8.762], [6.424, 5.077, 6.157], [5.649, 10.05, 11.006], [7.2, 0.242, 10.779], [8.887, 4.834, 14.739], [0.22, 3.847, 12.967], [8.926, 6.031, 8.022], [8.643, 1.626, 8.959], [3.774, 10.405, 6.737], [1.279, 4.039, 11.774], [6.99, 5.04, 11.796], [4.245, 7.67, 7.968], [7.83, 5.786, 5.656], [5.3, 8.695, 10.144], [1.404, 4.589, 6.52], [7.452, 5.85, 16.86], [0.444, 9.212, 11.58], [8.938, 6.659, 6.511], [8.978, 0.225, 6.739], [4.963, 0.788, 17.214], [2.813, 1.052, 8.818], [0.668, 5.13, 10.724], [2.522, 2.451, 9.755], [1.827, 9.789, 12.091], [3.956, 4.987, 10.938], [6.956, 6.372, 12.651], [8.029, 9.513, 7.297], [9.172, 2.251, 14.311], [9.542, 1.609, 24.324], [4.294, 9.442, 23.224], [0.796, 8.003, 24.748], [6.043, 1.607, 24.325], [2.552, 0.657, 20.562], [9.542, 6.858, 24.323], [4.36, 9.541, 21.13], [2.544, 8.326, 22.931], [7.792, 9.445, 23.227], [2.544, 6.855, 24.32], [4.478, 4.808, 21.05], [0.79, 5.563, 24.69], [0.793, 4.192, 23.222], [7.946, 8.398, 19.594], [7.788, 5.565, 24.697], [0.918, 8.399, 19.514], [0.733, 1.716, 20.7], [7.794, 2.757, 24.751], [1.138, 1.156, 15.924], [6.044, 3.078, 22.935], [5.767, 6.849, 20.08], [7.794, 8.007, 24.751], [4.293, 8.004, 24.749], [7.792, 4.195, 23.225], [9.591, 9.554, 19.409], [9.412, 0.692, 20.551], [4.395, 8.336, 19.46], [8.185, 7.1, 20.998], [2.543, 3.075, 22.93], [4.291, 2.754, 24.749], [9.725, 7.978, 16.788], [7.788, 0.316, 24.699], [9.531, 0.356, 22.74], [9.779, 1.5, 18.535], [2.704, 9.64, 19.197], [0.796, 2.754, 24.748], [2.539, 0.351, 22.738], [2.418, 5.452, 20.549], [0.023, 6.208, 16.442], [2.833, 7.083, 19.461], [0.652, 3.048, 19.093], [4.318, 1.597, 20.575], [9.622, 7.162, 18.827], [5.963, 8.98, 15.038], [0.794, 9.442, 23.223], [9.542, 8.33, 22.936], [6.038, 0.355, 22.739], [0.79, 0.313, 24.692], [4.293, 4.193, 23.222], [2.54, 5.601, 22.738], [7.686, 1.681, 20.451], [9.552, 4.424, 19.003], [6.044, 6.856, 24.324], [6.037, 5.604, 22.737], [6.04, 0.614, 20.684], [7.772, 9.744, 21.167], [2.203, 4.374, 18.898], [4.294, 0.313, 24.695], [4.756, 6.329, 14.975], [6.044, 8.328, 22.936], [6.257, 3.99, 14.757], [9.531, 5.605, 22.738], [9.179, 4.774, 16.994], [9.521, 5.738, 20.556], [9.543, 3.08, 22.936], [2.543, 1.606, 24.322], [6.16, 9.603, 17.0], [4.293, 5.562, 24.694], [4.489, 8.561, 17.491], [8.004, 3.073, 16.787], [0.73, 4.302, 21.061], [3.485, 8.028, 13.487], [9.847, 9.68, 15.427], [3.126, 1.358, 13.311], [2.672, 0.17, 16.975], [6.767, 6.151, 14.91], [2.452, 4.878, 16.391], [7.393, 4.662, 20.987], [0.969, 9.654, 21.108], [2.823, 4.45, 12.213], [0.935, 8.82, 17.473], [7.433, 0.611, 16.322], [3.883, 2.71, 15.689], [2.181, 1.558, 18.571], [9.532, 1.491, 16.354], [0.77, 6.784, 20.773], [0.248, 3.399, 16.946], [3.131, 9.914, 15.178], [7.814, 8.515, 17.476], [8.034, 3.904, 12.385], [5.902, 2.379, 15.948], [6.181, 9.64, 19.187], [6.172, 2.623, 9.812]]}, "structure_after_r2SCAN": {"cell_angstrom": [10.5, 10.5, 30.0], "elements": "Si O O O O O O Si O Si O O Si O Si Si O O O O O O O Si O Si Si Si O Si O O Si O Si O O O Si Si O O O O O O Si Si O O O O O O Si Si O O O O O Si Si O O O O Si O Si O Si O Hf Hf O Hf Hf Hf O O Hf Hf O O Hf Hf O Hf O O O O O O O Hf O Hf Hf O O O Hf O O O O O O Hf O O Hf O O O Hf O O O Hf O O O Hf O Hf O O O O O O O Hf Hf O Hf Hf O O O O Ba O Ba Pa Pa Ba O O O O O O O Pa O O O O O Pa O Ba", "tags": "0001010101010001011001101010100111000001011010011110001100101100101111101222212122212212112121222111122122112211111112222221122111212121122121111111111111111111111111", "positions_angstrom": [[4.192, 7.309, 6.371], [10.113, 2.678, 7.047], [5.676, 0.878, 5.249], [5.424, 4.477, 11.709], [7.445, 2.252, 6.754], [7.98, 9.963, 13.373], [2.158, 2.069, 6.525], [6.415, 10.067, 13.771], [2.629, 6.923, 6.143], [9.184, 3.739, 13.538], [1.363, 6.406, 8.471], [2.889, 6.395, 10.741], [7.486, 5.762, 8.705], [6.693, 7.176, 8.592], [5.198, 10.013, 6.068], [8.599, 0.183, 9.939], [8.448, 8.192, 6.504], [7.553, 5.148, 10.194], [5.834, 1.056, 13.972], [10.499, 6.681, 6.104], [5.989, 3.708, 5.381], [3.764, 3.549, 9.981], [0.669, 7.893, 10.526], [3.377, 1.341, 7.321], [10.149, 8.689, 12.778], [1.363, 6.176, 6.844], [6.124, 5.67, 20.823], [5.959, 2.256, 6.131], [5.564, 9.481, 12.47], [1.162, 3.162, 7.207], [6.44, 9.789, 7.089], [8.68, 7.682, 14.748], [1.388, 6.508, 10.101], [9.957, 10.345, 10.714], [8.837, 1.728, 7.352], [5.156, 6.067, 6.011], [8.263, 9.516, 8.907], [6.666, 4.734, 7.751], [5.213, 7.354, 9.209], [9.156, 9.043, 14.006], [4.788, 8.552, 5.465], [1.627, 2.502, 11.1], [4.954, 5.898, 9.844], [4.737, 2.256, 7.231], [4.687, 0.839, 10.782], [1.644, 3.34, 8.762], [6.424, 5.077, 6.157], [5.62, 10.07, 10.952], [7.173, 0.26, 10.734], [8.943, 4.898, 14.616], [0.243, 3.869, 12.917], [8.926, 6.031, 8.022], [8.643, 1.626, 8.959], [3.774, 10.405, 6.737], [1.301, 4.047, 11.736], [6.996, 5.055, 11.79], [4.245, 7.67, 7.968], [7.83, 5.786, 5.656], [5.282, 8.718, 10.096], [1.404, 4.589, 6.52], [7.573, 5.927, 16.753], [0.486, 9.238, 11.495], [8.938, 6.659, 6.511], [8.978, 0.225, 6.739], [5.028, 0.852, 17.016], [2.813, 1.052, 8.818], [0.686, 5.143, 10.697], [2.543, 2.454, 9.745], [1.874, 9.828, 11.956], [3.963, 4.991, 10.926], [6.982, 6.395, 12.626], [8.029, 9.513, 7.297], [9.196, 2.268, 14.193], [9.658, 1.767, 24.124], [4.41, 9.6, 23.023], [0.911, 8.161, 24.547], [6.159, 1.765, 24.124], [2.666, 0.797, 20.372], [9.658, 7.016, 24.123], [4.47, 9.689, 20.93], [2.66, 8.484, 22.73], [7.908, 9.603, 23.026], [2.659, 7.013, 24.12], [4.599, 4.963, 20.842], [0.906, 5.721, 24.489], [0.909, 4.35, 23.021], [8.044, 8.507, 19.432], [7.904, 5.723, 24.496], [1.027, 8.511, 19.353], [0.844, 1.852, 20.535], [7.91, 2.915, 24.55], [1.232, 1.142, 15.793], [6.159, 3.236, 22.735], [5.899, 7.003, 19.889], [7.91, 8.165, 24.55], [4.408, 8.162, 24.549], [7.907, 4.353, 23.024], [9.705, 9.654, 19.215], [9.526, 0.803, 20.359], [4.504, 8.461, 19.294], [8.306, 7.215, 20.821], [2.659, 3.233, 22.729], [4.407, 2.912, 24.548], [9.82, 8.029, 16.653], [7.904, 0.474, 24.499], [9.647, 0.514, 22.539], [9.904, 1.596, 18.38], [2.799, 9.753, 19.014], [0.911, 2.912, 24.548], [2.654, 0.509, 22.538], [2.531, 5.574, 20.353], [0.14, 6.274, 16.283], [2.956, 7.207, 19.298], [0.786, 3.15, 18.918], [4.438, 1.733, 20.356], [9.73, 7.265, 18.649], [6.092, 8.964, 14.916], [0.909, 9.6, 23.022], [9.658, 8.488, 22.735], [6.154, 0.513, 22.538], [0.906, 0.471, 24.491], [4.409, 4.351, 23.022], [2.655, 5.759, 22.537], [7.801, 1.802, 20.24], [9.685, 4.522, 18.798], [6.159, 7.014, 24.123], [6.153, 5.762, 22.537], [6.153, 0.754, 20.489], [7.883, 9.88, 20.964], [2.325, 4.49, 18.7], [4.409, 0.471, 24.494], [4.742, 6.404, 14.937], [6.16, 8.486, 22.735], [6.335, 4.159, 14.711], [9.646, 5.763, 22.538], [9.283, 4.813, 16.795], [9.633, 5.848, 20.352], [9.658, 3.238, 22.735], [2.659, 1.764, 24.121], [6.265, 9.7, 16.861], [4.408, 5.72, 24.493], [4.554, 8.688, 17.325], [8.131, 3.087, 16.625], [0.847, 4.432, 20.855], [3.442, 8.039, 13.434], [9.869, 9.746, 15.286], [3.107, 1.383, 13.28], [2.772, 0.166, 16.857], [6.767, 6.282, 14.88], [2.586, 4.898, 16.183], [7.504, 4.796, 20.775], [1.073, 9.792, 20.91], [2.839, 4.46, 12.184], [1.047, 8.917, 17.284], [7.489, 0.678, 16.112], [4.007, 2.76, 15.478], [2.298, 1.664, 18.402], [9.643, 1.529, 16.226], [0.882, 6.904, 20.577], [0.347, 3.437, 16.734], [3.249, 9.976, 15.023], [7.906, 8.601, 17.318], [8.046, 3.898, 12.315], [6.012, 2.424, 15.767], [6.284, 9.758, 18.998], [6.2, 2.639, 9.849]]}, "run_times": ["melt and quench of 2 cells with the learned potential PET-MAD, 64 runs (166 atoms): 2,533 to 7,048 s each on 4 vCPUs (AMD EPYC, Intel Xeon).", "r²SCAN relaxation, 128 runs (166 atoms): 292 to 1,799 s each on 16 vCPUs (AMD EPYC, Intel Xeon).", "HSE06 single point, 4 runs (166 atoms): 450 to 884 s each on 16 vCPUs (AMD EPYC, Intel Xeon)."]}